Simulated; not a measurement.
{"formula": "Nb3VMo", "space_group": "C2/m", "property": "electric field gradients and quadrupole couplings", "method": {"name": "r²SCAN", "program": "dft", "known_error": "In our tests on 74 crystals, none a known magnet or with a U, 83 quadrupole couplings lay typically 10% from the measured ones, but small ones can be far off, and in four salts with nearly degenerate d orbitals Fe's Mössbauer splittings were mostly 1.6 to 3 times too large."}, "notes": ["The gradients are for atoms at rest. Vzz is the tensor's principal value of largest size. A coupling is the size of eQVzz/h, for the isotope's tabulated quadrupole moment Q (Stone, IAEA, INDC(NDS)-0833, 2021). A site's number counts its element's sites in the structure's order.", "The gradients are those of the magnetic state, whose order, uneven filling of the orbitals or slight distortion can give a site a gradient or an asymmetry that the structure's symmetry forbids. Where it makes a site's atoms differ, the largest is given. An NQR line leaves out the hyperfine field of that order, which would split it.", "The remaining notes are on the crystal's structure and ground state.", "r²SCAN can give a metal moments that are too large, or that the real one lacks, and can choose the wrong order."], "caution": "Some of these results are doubtful; see the notes after them.", "values": {"sites": {"Nb1": {"Vzz_1e21_V_per_m2": -2.18, "asymmetry": 0.31, "Vzz_axis": "along its bonds to Mo and Nb", "isotope": "93Nb", "quadrupole_coupling_size_MHz": 16.8, "highest_NQR_line_MHz": 2.78}, "Nb2": {"Vzz_1e21_V_per_m2": 2.0, "asymmetry": 0.87, "Vzz_axis": "along its bonds to Nb and V", "isotope": "93Nb", "quadrupole_coupling_size_MHz": 15.5, "highest_NQR_line_MHz": 2.42}, "Nb3": {"Vzz_1e21_V_per_m2": 1.34, "asymmetry": 0.1, "Vzz_axis": "at 49° to its shortest bond (to Mo)", "isotope": "93Nb", "quadrupole_coupling_size_MHz": 10.3, "highest_NQR_line_MHz": 1.72}, "V": {"Vzz_1e21_V_per_m2": -0.66, "asymmetry": 0.41, "isotope": "51V", "quadrupole_coupling_size_MHz": 0.835, "highest_NQR_line_MHz": 0.176}, "Mo": {"Vzz_1e21_V_per_m2": 0.94, "asymmetry": 0.71, "isotope": "95Mo", "quadrupole_coupling_size_MHz": 0.5, "highest_NQR_line_MHz": 0.139}}}, "structure": {"cell": {"a": 13.3, "b": 4.584, "c": 5.548, "beta": 97.65}, "sites": [["Nb", "4i", 0.006, 0, 0.2537], ["Nb", "4i", 0.2027, 0, 0.6508], ["Nb", "4i", 0.3958, 0, 0.0514], ["V", "4i", 0.4029, 0, 0.5498], ["Mo", "4i", 0.1993, 0, 0.1533]], "relaxed_in": "r²SCAN", "starting_structure": "a calculated one from the Alexandria database"}, "ground_state": {"method": "r²SCAN", "program": "dft", "energy_above_hull_meV_per_atom": 40, "magnetic_order": "antiferromagnetic"}, "notes_on_the_results": {"notes": ["At Nb3, a coarser mesh of k-points changes the gradient by 6%.", "By Löwdin's projections, Nb1's d orbitals hold 4.41 electrons, and dxy + dx²−y² − (dxz + dyz)/2 − dz² is +0.03, with z along the axis of Vzz; Nb2's d orbitals hold 4.32 electrons, and dxy + dx²−y² − (dxz + dyz)/2 − dz² is −0.01, with z along the axis of Vzz; Nb3's d orbitals hold 4.35 electrons, and dxy + dx²−y² − (dxz + dyz)/2 − dz² is −0.02, with z along the axis of Vzz. These counts move charge from anions to cations, so they compare only between sites with like neighbours, and to about 0.03 electron. A positive imbalance makes Vzz more positive, but uneven p orbitals, which aren't counted, often outweigh it.", "At V and Mo, a coarser mesh of k-points may change the gradient by up to a quarter, or by 0.04 × 10²¹ V/m² where it is small.", "Where the asymmetry is near 1, Vzz's sign and axis say little.", "The remaining notes are on the crystal's structure and ground state.", "Against the structure on which the magnetic orders were first compared, the lowest one's relaxation strains the crystal by up to 1.4%."]}, "run_times": {"this_property": ["r²SCAN single point with electric field gradients, 2 runs (20 atoms, spin-polarised): 49 s (288 k-points) and 70 s (648 k-points) on 16 vCPUs (AMD EPYC).", "r²SCAN single point (20 atoms, 288 k-points, spin-polarised): 74 s on 16 vCPUs (AMD EPYC).", "Together these used 51 vCPU-minutes."]}}